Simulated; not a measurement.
{"formula": "Sc2VRu5Si2", "space_group": "P4/mbm", "property": "orbital make-up of the electronic states", "method": {"name": "r²SCAN, with Löwdin's projections of the states", "program": "our DFT code", "known_error": "In our tests on 61 crystals, our DFT code and VASP agreed within 0.05 eV on a centre and 1 point on a share nine times in ten, but another choice of orbitals often changes a share by 10 to 60% of itself, and typically moves a centre by 0.1 eV, or by 0.3 for an early metal's d and 0.7 for a metal's p."}, "notes": ["Our DFT code projects the states on free atoms' orbitals, made orthogonal by Löwdin's method, and our own script averages over energy, so counts and shares are approximate.", "A shell's centre is the mean energy of the middle 80% of its filled states, over all its element's atoms, and its marks are the means around their 10% and 90% points. Its count includes its share of the bonds, so a formally empty shell has one too.", "Energies are from the Fermi level, and states are counted down to −12 eV, or −17 for Sc 3d, V 3d and Si 3p. A shell may have gaps between its marks, so its centre is a mean and needn't be a level. Weight in a distant band can pull a mark far out, and the centre too.", "Densities of states are of both spins, and are converged to about 5%, except beside narrow peaks and in dips. Those at the Fermi level are averaged over about 0.1 eV, so beside a steep edge they take in its tail.", "The rest of the states lies in shells that aren't named, such as most elements' outer s, or in no orbital, as between the atoms. Most metals' empty p shells aren't projected on, so their neighbours' counts and shares take in part of that weight.", "The d shell of Sc is wide enough to take in part of the neighbours' states, so its weight in the filled states and at the Fermi level can be too high."], "values": {"filled_shells": {"Sc 3d": {"electrons_per_atom": 1.8, "centre_eV": -2.07, "lower_mark_eV": -5.0, "upper_mark_eV": -0.4}, "V 3d": {"electrons_per_atom": 3.7, "centre_eV": -2.26, "lower_mark_eV": -3.9, "upper_mark_eV": -0.7}, "Ru 4d": {"electrons_per_atom": 7.5, "centre_eV": -2.51, "lower_mark_eV": -4.8, "upper_mark_eV": -0.7}, "Si 3p": {"electrons_per_atom": 2.7, "centre_eV": -4.29, "lower_mark_eV": -6.0, "upper_mark_eV": -1.4}}, "states_at_the_fermi_level_per_eV_per_atom": 0.45, "mean_states_per_eV_per_atom_in_ranges_from_the_fermi_level": {"−1.5 to 0 eV": 0.96, "−0.3 to 0 eV": 0.7, "0 to 0.3 eV": 0.22, "0 to 1.5 eV": 0.65}, "shares_at_the_fermi_level_percent": {"Ru 4d": 62, "Sc 3d": 11, "Si 3p": 7, "V 3d": 6, "the rest": 14}, "states_at_the_fermi_level_per_eV_per_atom_of_its_element": {"Sc 3d": 0.25, "V 3d": 0.27, "Ru 4d": 0.56, "Si 3p": 0.16}}, "structure": {"cell": {"a": 9.691, "c": 3.128}, "sites": [["Sc", "4g", 0.1717, 0.6717, 0], ["V", "2a", 0, 0, 0], ["Ru", "2c", 0, 0.5, 0.5], ["Ru", "8j", 0.0677, 0.2017, 0.5], ["Si", "4g", 0.3706, 0.8706, 0]], "relaxed_in": "r²SCAN", "starting_structure": "a calculated one from the Alexandria database"}, "ground_state": {"method": "r²SCAN", "program": "our DFT code", "energy_above_hull_meV_per_atom": 0, "magnetic_order": "none"}, "notes_on_the_results": {"notes": ["Within 1.5 eV of the Fermi level the density of states, per eV and atom and averaged over about 0.1 eV, is highest (1.86) at +1.25 eV. Within 1.5 eV of the Fermi level it is lowest (0.044) at +0.60 eV."]}, "run_times": {"this_property": ["Our DFT code, r²SCAN single point with density of states (20 atoms, 176 k-points, 1,029-point k-mesh for the density of states): 43 s on 16 vCPUs (AMD EPYC)."]}}